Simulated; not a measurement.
{"formula": "GaCrNbO6", "space_group": "P4_2nm", "property": "orbital make-up of the electronic states", "method": {"name": "r²SCAN+U (U = 1 eV on Cr), with Löwdin's projections of the states", "program": "our DFT code", "known_error": "In our tests on eleven compounds of Cr to Ni, VASP's U, which acts on other orbitals than our DFT code's, gave the d states 1 to 9 points more of the valence edge, in one made the lowest empty state another band's, and moved the d states' centre up by up to 0.4 eV and the anion's p down by up to 0.6 in the five where those were compared, while another choice of orbitals often changes a share by 10 to 60% of itself."}, "notes": ["Our DFT code projects the states on free atoms' orbitals, made orthogonal by Löwdin's method, and our own script averages over energy, so counts and shares are approximate.", "A shell's centre is the mean energy of the middle 80% of its filled states, over all its element's atoms, and its marks are the means around their 10% and 90% points. Its count includes its share of the bonds, so a formally empty shell has one too.", "What a shell has below the lowest energy that is counted, as in the 2s bands of N, O and F, is left out, so its count can be short.", "Energies are from the valence-band top, and states are counted down to −12 eV, or −17 for Ga 4s. A shell may have gaps between its marks, so its centre is a mean and needn't be a level. Weight in a distant band can pull a mark far out, and the centre too.", "The U lowers the filled states of the shell that it acts on and raises the empty ones, so these figures depend on its size.", "The shares of the highest filled and the lowest empty state are means over any states that are degenerate with them. Those within 0.3 eV can differ, since a flatter band nearby can outweigh that state.", "The rest of the states lies in shells that aren't named, such as most elements' outer s, or in no orbital, as between the atoms. Most metals' empty p shells aren't projected on, so their neighbours' counts and shares take in part of that weight.", "The remaining notes are on the crystal's structure and ground state.", "r²SCAN+U can choose the wrong magnetic order, or give one to a crystal that really has none."], "caution": "The crystal's structure or ground state is in some doubt; see the notes after the results.", "values": {"filled_shells": {"Ga 4s": {"electrons_per_atom": 0.5, "centre_eV": -6.45, "lower_mark_eV": -7.2, "upper_mark_eV": -3.1}, "Ga 4p": {"electrons_per_atom": 0.7, "centre_eV": -4.56, "lower_mark_eV": -6.0, "upper_mark_eV": -2.0}, "Cr 3d": {"electrons_per_atom": 3.9, "centre_eV": -3.12, "lower_mark_eV": -5.6, "upper_mark_eV": -0.5}, "Nb 4d": {"electrons_per_atom": 2.4, "centre_eV": -4.35, "lower_mark_eV": -6.3, "upper_mark_eV": -2.0}, "O 2p": {"electrons_per_atom": 4.9, "centre_eV": -3.07, "lower_mark_eV": -5.7, "upper_mark_eV": -1.0}}, "shares_within_0.3_eV_of_the_valence_band_top_percent": {"O 2p": 57, "Cr 3d": 38, "Nb 4d": 2, "the rest": 3}, "shares_within_0.3_eV_of_the_conduction_band_bottom_percent": {"Cr 3d": 59, "O 2p": 33, "Nb 4d": 5, "Ga 4p": 1, "the rest": 3}, "shares_of_the_highest_filled_state_percent": {"O 2p": 57, "Cr 3d": 39, "Nb 4d": 1, "the rest": 2}, "shares_of_the_lowest_empty_state_percent": {"Cr 3d": 56, "O 2p": 35, "Nb 4d": 7, "the rest": 3}, "other_spins_edge_below_the_valence_band_top_eV": 0.25, "other_spins_edge_above_the_conduction_band_bottom_eV": 1.66, "top_and_bottom_have_opposite_spins": false}, "structure": {"cell": {"a": 4.561, "c": 8.978}, "sites": [["Ga", "2a", 0, 0, 0], ["Cr", "2a", 0, 0, 0.3317], ["Nb", "2a", 0, 0, 0.6619], ["O", "4c", 0.1935, 0.1935, 0.1713], ["O", "4c", 0.1969, 0.1969, 0.4977], ["O", "4c", 0.2065, 0.2065, 0.8326]], "relaxed_in": "r²SCAN+U (U = 1 eV on Cr)", "starting_structure": "a calculated one from the Alexandria database"}, "ground_state": {"method": "r²SCAN+U", "program": "our DFT code", "energy_above_hull_meV_per_atom": 67, "magnetic_order": "ferromagnetic"}, "notes_on_the_results": {"notes": ["The remaining notes are on the crystal's structure and ground state.", "The electrons with a U may settle in several states, and this is the lowest that a search found in this cell.", "In our tests on oxides of tetravalent or pentavalent Cr, so narrow a gap in r²SCAN with a U was typically a quarter of HSE06's. So it may be several times too narrow, though the only one that we could set against measurement was too wide."]}, "run_times": {"this_property": ["Our DFT code, r²SCAN+U single point with density of states (18 atoms, 196 k-points, 1,008-point k-mesh for the density of states, spin-polarised): 69 s on 16 vCPUs (AMD EPYC)."]}}